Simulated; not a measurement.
{"formula": "Ag3InF7", "space_group": "Cm", "property": "orbital make-up of the electronic states", "method": {"name": "r²SCAN, with Löwdin's projections of the states", "program": "our DFT code", "known_error": "In our tests on 61 crystals, our DFT code and VASP agreed within 0.05 eV on a centre and 1 point on a share nine times in ten, but another choice of orbitals often changes a share by 10 to 60% of itself, and typically moves a centre by 0.1 eV, or by 0.3 for an early metal's d and 0.7 for a metal's p."}, "notes": ["Our DFT code projects the states on free atoms' orbitals, made orthogonal by Löwdin's method, and our own script averages over energy, so counts and shares are approximate.", "A shell's centre is the mean energy of the middle 80% of its filled states, over all its element's atoms, and its marks are the means around their 10% and 90% points. Its count includes its share of the bonds, so a formally empty shell has one too.", "What a shell has below the lowest energy that is counted, as in the 2s bands of N, O and F, is left out, so its count can be short.", "Energies are from the Fermi level, and states are counted down to −12 eV, or −17 for In 5s. A shell may have gaps between its marks, so its centre is a mean and needn't be a level. Weight in a distant band can pull a mark far out, and the centre too.", "Densities of states are of both spins, and are converged to about 5%, except beside narrow peaks and in dips. Those at the Fermi level are averaged over about 0.1 eV, so beside a steep edge they take in its tail.", "The rest of the states lies in shells that aren't named, such as most elements' outer s, or in no orbital, as between the atoms. Most metals' empty p shells aren't projected on, so their neighbours' counts and shares take in part of that weight.", "These states are calculated without spin–orbit coupling, which would split In 5p.", "The remaining notes are on the crystal's structure and ground state.", "Without a U, r²SCAN can turn an insulating oxide or halide with moments into a metal.", "r²SCAN can give a metal moments that are too large, or that the real one lacks, and can choose the wrong order."], "caution": "The crystal's structure or ground state is in some doubt; see the notes after the results.", "structure": {"cell": {"a": 7.935, "b": 7.602, "c": 6.657, "beta": 128.29}, "sites": [["Ag", "2a", 0, 0, 0], ["Ag", "4b", 0.0247, 0.2443, 0.5228], ["In", "2a", 0.5081, 0, 0.0496], ["F", "2a", 0.1606, 0, 0.7946], ["F", "2a", 0.4151, 0, 0.315], ["F", "2a", 0.8271, 0, 0.1811], ["F", "4b", 0.1203, 0.2656, 0.2679], ["F", "4b", 0.4384, 0.1955, 0.7798]], "relaxed_in": "r²SCAN", "starting_structure": "a calculated one from the Alexandria database"}, "values": {"filled_shells": {"Ag 4d": {"electrons_per_atom": 9.7, "centre_eV": -1.57, "lower_mark_eV": -4.0, "upper_mark_eV": -0.6}, "In 5s": {"electrons_per_atom": 0.4, "centre_eV": -6.45, "lower_mark_eV": -6.7, "upper_mark_eV": -4.5}, "In 5p": {"electrons_per_atom": 0.5, "centre_eV": -4.84, "lower_mark_eV": -5.6, "upper_mark_eV": -2.1}, "F 2p": {"electrons_per_atom": 5.6, "centre_eV": -3.97, "lower_mark_eV": -5.5, "upper_mark_eV": -1.9}}, "states_at_the_fermi_level_per_eV_per_atom": 0.21, "mean_states_per_eV_per_atom_in_ranges_from_the_fermi_level": {"−1.5 to 0 eV": 1.12, "−0.3 to 0 eV": 0.38, "0 to 0.3 eV": 0.3, "0 to 1.5 eV": 0.061}, "shares_at_the_fermi_level_percent": {"Ag 4d": 70, "F 2p": 28, "the rest": 1}, "states_at_the_fermi_level_per_eV_per_atom_of_its_element": {"Ag 4d": 0.54, "In 5s": 0.001, "In 5p": 0.009, "F 2p": 0.093}}, "ground_state": {"method": "r²SCAN", "program": "our DFT code", "energy_above_hull_meV_per_atom": 37, "magnetic_order": "ferromagnetic", "kind_of_order_is_decided_in_this_method": false}, "notes_on_the_results": {"notes": ["Within 1.5 eV of the Fermi level the density of states, per eV and atom and averaged over about 0.1 eV, is highest (2.13) at −1.20 eV. It stays above half of that from −1.98 to −0.58 eV, which reaches beyond those 1.5 eV. Within 1.5 eV of the Fermi level it is lowest (0.000) at +1.00 eV.", "The remaining notes are on the crystal's structure and ground state.", "The magnetic order is undecided, since the lowest states are too close to rank with confidence.", "The ground state's Fermi level lies about 0.3 eV below a gap of about 1.4 eV, with 1 hole between them for every 11 atoms."]}, "run_times": {"this_property": ["Our DFT code, r²SCAN single point with density of states (11 atoms, 8×8×8 k-mesh, 14×14×14 k-mesh for the density of states, spin-polarised): 2.6 min on 16 vCPUs (AMD EPYC)."]}}